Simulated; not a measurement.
{"formula": "Sr2Cu3InGa4", "space_group": "P-4m2", "property": "Bader charges", "method": {"name": "r²SCAN, with Bader's analysis of the density", "program": "our DFT code", "known_error": "In our tests on over 100 crystals, our DFT code's and VASP's mean charges of an element differed by 0.01 e in the median, and by about 0.3 e at most, in perchlorates, where our DFT code's match a calculation with all the electrons."}, "notes": ["Sites are numbered by element in the order of the structure's list, and are given only where an element's atoms differ by 0.05 e or more.", "A Bader charge is not an oxidation state: in a salt it's usually smaller, and in an alloy it also counts how the atoms share the space.", "Our own script averages the atoms' charges, and gives any maximum of the density on a bond between two like atoms of a non-metal or metalloid to those atoms.", "Electrons between the atoms, as in an electride, count as an atom's unless the density has a maximum there."], "structure": {"cell": {"a": 4.305, "c": 10.743}, "sites": [["Sr", "2g", 0, 0.5, 0.2598], ["Cu", "1a", 0, 0, 0], ["Cu", "2g", 0, 0.5, 0.6201], ["In", "1b", 0.5, 0.5, 0], ["Ga", "1c", 0.5, 0.5, 0.5], ["Ga", "1d", 0, 0, 0.5], ["Ga", "2g", 0, 0.5, 0.8508]], "relaxed_in": "r²SCAN", "starting_structure": "a calculated one from the Alexandria database"}, "values": {"mean_charges_e": {"Sr": 1.36, "Cu": -0.5, "In": -0.1, "Ga": -0.28}, "charges_of_unlike_sites_e": {"Cu1": -0.34, "Cu2": -0.58, "Ga1": -0.13, "Ga2": -0.12, "Ga3": -0.43}, "mean_basin_volumes_Å3": {"Sr": 18.6, "Cu": 18.6, "In": 23.4, "Ga": 20.6}}, "ground_state": {"method": "r²SCAN", "program": "our DFT code", "energy_above_hull_meV_per_atom": 65, "magnetic_order": "none"}, "run_times": {"this_property": ["Our DFT code, r²SCAN single point with Bader charges (10 atoms, 432 k-points): 46 s on 4 vCPUs (AMD EPYC)."]}}